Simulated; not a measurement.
{"formula": "Li3GaF6", "space_group": "Pna2_1", "property": "Bader charges", "method": {"name": "r²SCAN, with Bader's analysis of the density", "program": "our DFT code", "known_error": "In our tests on over 100 crystals, our DFT code's and VASP's mean charges of an element differed by 0.01 e in the median, and by about 0.3 e at most, in perchlorates, where our DFT code's match a calculation with all the electrons."}, "notes": ["A Bader charge is not an oxidation state: in a salt it's usually smaller, and in an alloy it also counts how the atoms share the space.", "Our own script averages the atoms' charges, and gives any maximum of the density on a bond between two like atoms of a non-metal or metalloid to those atoms.", "The remaining notes are on the crystal's structure and ground state.", "The gap of a halide in r²SCAN is typically 25 to 35% too narrow, by our tests."], "structure": {"cell": {"a": 9.508, "b": 8.342, "c": 4.947}, "sites": [["Li", "4a", 0.1031, 0.0501, 0], ["Li", "4a", 0.1249, 0.6405, 0.4899], ["Li", "4a", 0.1478, 0.4495, 0.9952], ["Ga", "4a", 0.1288, 0.2593, 0.4968], ["F", "4a", 0.0108, 0.4159, 0.6705], ["F", "4a", 0.0231, 0.2556, 0.1734], ["F", "4a", 0.0237, 0.0937, 0.6518], ["F", "4a", 0.2285, 0.4381, 0.3517], ["F", "4a", 0.2399, 0.2664, 0.8118], ["F", "4a", 0.2491, 0.112, 0.3167]], "relaxed_in": "r²SCAN", "starting_structure": "a calculated one from the Materials Cloud three-dimensional crystals database, as copied in the data set Massive Atomic Diversity"}, "values": {"mean_charges_e": {"Li": 0.92, "Ga": 2.2, "F": -0.83}, "mean_basin_volumes_Å3": {"Li": 2.9, "Ga": 6.4, "F": 13.8}}, "ground_state": {"method": "r²SCAN", "program": "our DFT code", "energy_above_hull_meV_per_atom": 0, "magnetic_order": "none"}, "run_times": {"this_property": ["Our DFT code, r²SCAN single point with Bader charges (40 atoms, 108 k-points): 19 s on 16 vCPUs (AMD EPYC)."]}}